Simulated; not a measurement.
{"formula": "CuV2Se2S2", "space_group": "F-43m", "property": "plasma frequency and Fermi velocity", "method": {"name": "r²SCAN", "program": "The DFT code and BoltzTraP2 26.3.1", "known_error": "In our tests on 28 metals, its plasma frequencies missed the measured ones by 13% in the median and were mostly too high, most of all in the magnets Fe and FeSn, at 1.7 and 2.6 times the measured."}, "notes": ["BoltzTraP2 interpolated the bands from 84 irreducible k-points. The sums over the Fermi surface are at 300 K, without spin–orbit coupling. The plasma frequency is Drude's, unscreened. All electrons are taken to have one mean free path λ, which isn't calculated. Correlations that make electrons heavier are left out.", "These are the figures of the magnetic order that is given, and can change much with that order.", "The remaining notes are on the crystal's structure and ground state.", "Without a U, r²SCAN can turn an insulating sulfide or selenide with moments into a metal, as r²SCAN did GaV₄S₈ in our tests, though most such metals had no gap in HSE06 either.", "r²SCAN can give a metal moments that are too large, or that the real one lacks, and can choose the wrong order."], "caution": "Some of these results are doubtful; see the notes after them.", "values": {"plasma_frequency_eV": 0.69, "rms_fermi_velocity_1e5_m_per_s": 1.33, "resistivity_times_mean_free_path_1e-16_ohm_m2": 205, "spin_polarisation_of_current_percent": -85}, "structure": {"cell": {"a": 10.09}, "sites": [["Cu", "4a", 0, 0, 0], ["Cu", "4c", 0.25, 0.25, 0.25], ["V", "16e", 0.6114, 0.6114, 0.6114], ["Se", "16e", 0.8659, 0.8659, 0.8659], ["S", "16e", 0.3782, 0.3782, 0.3782]], "relaxed_in": "r²SCAN", "starting_structure": "a calculated one, made by putting other elements into a structure from the Materials Project or the Crystallography Open Database and relaxing it with the learned potential PET-OMat"}, "ground_state": {"method": "r²SCAN", "program": "dft", "energy_above_hull_meV_per_atom": 19, "magnetic_order": "ferromagnetic"}, "notes_on_the_results": {"notes": ["The mean plasma frequency is 0.19 eV for the majority spin and 0.66 eV for the minority spin, which add in squares. In these sums the two spins have 0.15 and 0.04 states per eV and atom, with root-mean-square velocities of 0.41 and 2.69 × 10⁵ m/s. With one relaxation time, the current's spin polarisation is 85%, in favour of the minority spin.", "In this method it has few carriers, whose number rests on a slight overlap of the bands, so these figures are only rough."]}, "run_times": {"this_property": ["r²SCAN single point with band energies, 5 runs (14 atoms, 7×7×7 k-mesh, spin-polarised): from 16 s (bands at 20 k-points) to 73 s (bands at 320 k-points) on 16 vCPUs (AMD EPYC), summing to 3.5 min.", "BoltzTraP2, band interpolation and Boltzmann transport, 3 runs (14 atoms, 13 bands): from 4 s (20 irreducible k-points) to 4 s (84 irreducible k-points) on 4 vCPUs (AMD EPYC), summing to 12 s.", "Together these used 57 vCPU-minutes."]}}